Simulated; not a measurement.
{"formula": "KF", "space_group": "Fm-3m", "property": "an insulator's onset of absorption, refractive index and limiting solar efficiency", "method": {"name": "an absorption spectrum, starting from the crystal as relaxed in r²SCAN", "program": "dft", "settings": {"gap": "own", "wavelength": 589, "thickness": 500}, "run_in": "r²SCAN", "by_quantity": ["optical gap: r²SCAN with independent particles and r²SCAN's gap, where absorption reaches 1 per μm", "birefringence: r²SCAN with independent particles and r²SCAN's gap, at 589 nm; in size", "birefringence: r²SCAN with independent particles and r²SCAN's gap, at long wavelengths; in size", "electronic permittivity: r²SCAN with independent particles and r²SCAN's gap", "refractive index: r²SCAN with independent particles and r²SCAN's gap, at 589 nm", "refractive index: r²SCAN with independent particles and r²SCAN's gap, at long wavelengths"], "in_general": "Direct transitions are summed as independent particles, usually on r²SCAN's bands, and all are moved by one shift, to the chosen method's least direct gap. Excitons, local fields, phonons and spin–orbit coupling are left out. Abbe numbers are typically a quarter too high, and absorption near the edge is often only half the measured. The DFT code gives the shifted dielectric function and the gap's transitions, from few k-points, since it interpolates by k·p theory. Our own scripts work out the absorption, indices, Kane energy and a film's limiting efficiency under NREL's ASTM G173 spectrum."}, "values": {"photon_energy_at_which_absorption_reaches_1_per_μm_in_eV": 6.92, "height_of_the_onset_of_absorption_above_the_band_gap_in_eV": 0.01, "Kane_energy_of_the_transition_across_the_least_direct_gap_in_eV": 4.74, "spread_of_the_onset_of_absorption_between_polarisations_in_eV": 0, "absorption_coefficient_at_589_nm_in_per_μm": 0, "limiting_solar_efficiency_of_a_film_500_nm_thick_in_%": 0, "refractive_index_at_589_nm": 1.43, "refractive_index_at_589_nm_if_that_lies_below_the_direct_gap": 1.43, "long-wave_refractive_index_by_independent_particles": 1.42, "electronic_permittivity_by_independent_particles": 2.02, "birefringence_at_589_nm": 0, "birefringence_at_589_nm_if_that_lies_below_the_direct_gap": 0, "long-wave_birefringence_by_independent_particles": 0, "Abbe_number": 78.3}, "structure": {"cell": {"a": 5.318}, "sites": [["K", "4a", 0, 0, 0], ["F", "4b", 0.5, 0.5, 0.5]], "relaxed_in": "r²SCAN", "starting_structure": "a measured one from the Crystallography Open Database"}, "notes_on_the_results": {"notes": ["Optical spectrum by independent particles, in the DFT code with r²SCAN, without excitons, local fields, phonons or spin–orbit coupling. The least direct gap is the same as in r²SCAN, 6.91 eV. That is also its band gap.", "The transition across r²SCAN's least direct gap, at Γ, is allowed: its Kane energy 2|p|²/m is 4.74 eV, as a mean over polarisations. That is summed over the 3 transitions within about 0.03 eV of the lowest.", "Averaged over polarisations, absorption reaches 1 per μm (10⁴ cm⁻¹) at 6.92 eV, which is 0.01 eV above the band gap of 6.91 eV, and 10 per μm at 7.91 eV. At 589 nm (2.10 eV) there is none.", "Up to 14 eV, the mean ε₂ has peaks of 1.7 at 11.1 eV and 1.7 at 12.8 eV.", "With the ions held, the mean permittivity is 2.02 in the static limit, for a long-wave index of 1.42. At 589 nm the refractive index is 1.43. The index rises by 0.0055 from 656 to 486 nm, for an Abbe number of 78.3.", "So wide a gap takes little sunlight: a film 500 nm thick would have a limiting efficiency of 0.0%."]}, "run_times": {"this_calculation": ["r²SCAN single point with independent-particle optics, 2 runs (2 atoms, 432 k-points): 1 s (1 k-point for the optics, 7 empty bands) and 3 s (10 empty bands) on 4 vCPUs (Intel Xeon)."]}}